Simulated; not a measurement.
{"formula": "MnC6O2N6H8", "space_group": "C2/m", "property": "altermagnetism and spin splitting", "method": {"name": "r²SCAN+rVV10", "program": "dft", "known_error": "Its classing of a given order agreed with a second analysis for all 137 antiferromagnets in our tests, so it is as sure as the calculated order and structure."}, "notes": ["These values belong to the calculated collinear order, which may well not be the real one, and another order would have others.", "The remaining notes are on the crystal's structure and ground state.", "Without a U, the gap in r²SCAN+rVV10 of a compound with moments on an open d shell can be several times too narrow.", "r²SCAN+rVV10 can choose the wrong magnetic order, or give one to a crystal that really has none."], "values": {"is_altermagnet": false, "largest_spin_moment_within_a_sphere_μB": 4.2}, "structure": {"cell": {"a": 12.052, "b": 7.484, "c": 6.427, "beta": 119.76}, "sites": [["Mn", "2a", 0, 0, 0], ["C", "4i", 0.2367, 0, 0.8848], ["C", "8j", 0.0835, 0.3486, 0.3563], ["O", "4i", 0.1918, 0, 0.0532], ["N", "4i", 0.377, 0, 0.5324], ["N", "8j", 0.0536, 0.2063, 0.2729], ["H", "4i", 0.1532, 0, 0.706], ["H", "4i", 0.2632, 0, 0.2182], ["H", "8j", 0.2064, 0.3801, 0.0928]], "relaxed_in": "r²SCAN+rVV10", "starting_structure": "a measured one from the Crystallography Open Database"}, "ground_state": {"method": "r²SCAN+rVV10", "program": "dft", "energy_above_hull_meV_per_atom": 295, "magnetic_order": "antiferromagnetic"}, "notes_on_the_results": {"notes": ["In the calculated order, spins are opposed in all of the Mn–Mn pairs at 6.43 Å and in half at 7.09 Å. The real crystal's pattern can be another.", "It isn't an altermagnet, since a translation takes one spin's atoms to the other's, which makes the two spins' bands the same at every k-point. None of the orders that were searched is one."]}}